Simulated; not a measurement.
{"formula": "CuTe2Br", "space_group": "P2_1/c", "property": "Seebeck coefficient against doping and temperature", "of": {"carriers": "holes"}, "method": {"name": "Boltzmann equation at a constant relaxation time, on HSE06's bands with spin–orbit coupling, as our own script fitted them to its levels and r²SCAN's", "program": "The DFT code and BoltzTraP2 26.3.1", "known_error": "In our tests on 16 doped crystals with gaps under 1 eV in r²SCAN, it missed 66 measured coefficients by 20 μV/K in the median, and nine in ten by under 70. Our checks add no k-points between the lines that a note describes, so a value can occasionally be off by several times what they show, above all where many bands cross near an edge, as in a supercell."}, "notes": ["Each mass is that of one parabolic band with as many holes and the same conductivity or Seebeck coefficient. Those are of the holes alone, and count the undoped crystal's own among them.", "The values without an axis are for grains of all orientations side by side. In so low a symmetry the axes are the conductivity's principal ones, which are found anew at each doping and temperature.", "While one sign of carrier conducts, the coefficient depends on how the relaxation time changes with energy, and not on its length. The second set of values has scattering in proportion to the density of states, which in doped crystals missed measurements by more, nearly always falling short, and sometimes had the wrong sign.", "The highest power factor is sought among the dopings of 10¹⁷ to 10²¹ per cm³ that give the coefficient the carriers' own sign, and leave the Fermi level within 0.5 eV of the gap.", "Doping only moves the Fermi level in the static crystal's bands, which is crude at 10²¹ per cm³. Phonon drag and polarons are left out, and whether the crystal can be so doped or so heated isn't calculated.", "The remaining notes are on the crystal's structure and ground state.", "r²SCAN+rVV10 puts Cu's and Ag's filled d levels too high, so such a compound's gap is typically 0.6 to 1.1 eV too narrow, and can close."], "caution": "Some of these results are doubtful; see the notes after them.", "values": {"net_doping_per_cm3": [1e+18, 1e+19, 1e+20, 1e+21], "seebeck_coefficient_microvolt_per_K": {"300 K": [613, 415, 224, 80], "600 K": [706, 507, 311, 131], "900 K": [694, 554, 357, 166]}, "seebeck_coefficient_with_scattering_by_density_of_states_microvolt_per_K": {"300 K": [561, 363, 170, 36], "600 K": [648, 449, 254, 83], "900 K": [536, 500, 305, 120]}, "seebeck_coefficient_by_axis_microvolt_per_K": {"best conducting": {"300 K": [596, 398, 203, 104], "600 K": [731, 533, 336, 148], "900 K": [722, 571, 373, 177]}, "second": {"300 K": [632, 434, 247, 43], "600 K": [671, 472, 276, 93], "900 K": [651, 518, 321, 136]}, "third": {"300 K": [628, 429, 234, 86], "600 K": [724, 525, 329, 152], "900 K": [700, 576, 379, 183]}}, "conductivity_over_relaxation_time_1e18_per_ohm_m_s": {"300 K": [0.019, 0.19, 1.9, 13], "600 K": [0.014, 0.14, 1.4, 11], "900 K": [0.012, 0.11, 1.1, 9.4]}, "conductivity_over_relaxation_time_by_axis_1e18_per_ohm_m_s": {"best conducting": {"300 K": [0.029, 0.29, 2.7, 20], "600 K": [0.019, 0.19, 1.8, 17], "900 K": [0.017, 0.16, 1.6, 15]}, "second": {"300 K": [0.021, 0.21, 2.0, 14], "600 K": [0.017, 0.17, 1.6, 11], "900 K": [0.012, 0.11, 1.1, 8.2]}, "third": {"300 K": [0.0086, 0.086, 0.86, 6.6], "600 K": [0.0071, 0.071, 0.7, 6.1], "900 K": [0.0065, 0.061, 0.6, 5.5]}}, "undoped_seebeck_coefficient_microvolt_per_K": {"600 K": -347, "900 K": -270}, "undoped_seebeck_coefficient_with_scattering_by_density_of_states_microvolt_per_K": {"600 K": -839, "900 K": -558}, "undoped_seebeck_coefficient_by_axis_microvolt_per_K": {"best conducting": {"600 K": -547, "900 K": -466}, "second": {"600 K": -255, "900 K": -165}, "third": {"600 K": null, "900 K": -8}}, "undoped_conductivity_over_relaxation_time_1e18_per_ohm_m_s": {"600 K": 4.3e-05, "900 K": 0.0044}, "undoped_conductivity_over_relaxation_time_by_axis_1e18_per_ohm_m_s": {"best conducting": {"600 K": 5.7e-05, "900 K": 0.0056}, "second": {"600 K": 5.1e-05, "900 K": 0.0054}, "third": {"600 K": 2.1e-05, "900 K": 0.0021}}, "undoped_carriers_of_each_sign_per_cm3": {"600 K": 1000000000000000.0, "900 K": 1.3e+17}, "fermi_level_below_the_valence_band_top_eV": {"300 K": [-0.12, -0.06, 0.0, 0.11], "600 K": [-0.31, -0.19, -0.07, 0.08], "900 K": [-0.52, -0.34, -0.16, 0.04]}, "conductivity_mass_in_electron_masses": {"300 K": [1.5, 1.5, 1.5, 2.1], "600 K": [2.0, 2.0, 2.0, 2.5], "900 K": [2.5, 2.5, 2.6, 3.0]}, "seebeck_mass_in_electron_masses": {"300 K": [2.5, 2.5, 2.5, 2.8], "600 K": [2.6, 2.6, 2.6, 2.5], "900 K": [2.5, 2.5, 2.5, 2.4]}, "highest_power_factor_over_relaxation_time_1e10_W_per_m_K2_s": {"300 K": 11, "600 K": 21, "900 K": 26}, "doping_at_that_power_factor_per_cm3": {"300 K": 3e+20, "600 K": 6e+20, "900 K": 8e+20}, "seebeck_coefficient_at_that_power_factor_microvolt_per_K": {"300 K": 151, "600 K": 170, "900 K": 182}, "gap_of_these_bands_eV": 1.25}, "structure": {"cell": {"a": 8.346, "b": 5.024, "c": 12.31, "beta": 116.66}, "sites": [["Cu", "4e", 0.1814, 0.1487, 0.25], ["Te", "4e", 0.2727, 0.0054, 0.6396], ["Te", "4e", 0.418, 0.7009, 0.857], ["Br", "4e", 0.0907, 0.0988, 0.8841]], "relaxed_in": "r²SCAN+rVV10", "starting_structure": "a calculated one from the Materials Project"}, "ground_state": {"method": "r²SCAN+rVV10", "program": "dft", "energy_above_hull_meV_per_atom": 0, "magnetic_order": "none"}, "notes_on_the_results": {"notes": ["The bands are r²SCAN's, corrected by a fit to HSE06's own levels at 48 k-points. Near the edges the fit misses a point that is left out of it by about 8 meV, on average.", "The bands have a gap of 1.25 eV, against a gap of 0.70 eV in r²SCAN with spin–orbit coupling.", "Within 0.3 eV of their top, the valence bands have maxima at a point near k = (0, 0.42, 0) (2 valleys), at the zone-boundary point k = (0.5, 0, 0) (one valley, 0.14 eV lower) and at a point near k = (0, 0.35, 0) (2 valleys, 0.29 eV lower). Here k is in the reciprocal axes of the conventional cell. Valleys with a barrier of under 15 meV between them count as one. Where two bands cross, the interpolation can make the crossing look like a valley.", "The sums count the calculated bands' states within 1.2 eV of the band edges, with BoltzTraP2's limit on the Fermi function's argument (fd._FD_XMAX) set to 60. For the second set, our script finds the mean squared velocity at each energy in bins of 0.005 meV, on up to eight randomly shifted k-meshes.", "BoltzTraP2 interpolated the bands from 804 k-points that symmetry leaves distinct, and misses further points near the edges by about 1 meV. The crystal's lattice planes lie up to 11.0 Å apart, so each k-point near a band edge was put on a line of 12 across the zone, at right angles to those planes. As a check, the sums were repeated with lines of half as many, and with a Fourier series that is smoother from one line to the next, each time with other random shifts. That changes the given tables of Seebeck coefficients and conductivities by 5% or less, with a coefficient's size taken as at least 86 μV/K and at most 500. Any that it changes by over 5%, or doesn't give, is null, as is an axis's coefficient wherever its conductivity is. So is any mass or power factor that rests on one, or itself changes by over 10%, or whose best doping isn't settled.", "The undoped crystal's own electrons and holes change the coefficient by 10 μV/K or more up to 10¹⁸ per cm³ at 900 K, and the second set's often at heavier doping and lower temperature too. Those values hang on the gap, and on giving electrons and holes the same relaxation time.", "The undoped values hang on the gap, and the coefficient above all on the assumption that electrons and holes have the same relaxation time. At 600 K they hold only for a perfect crystal, since a real one's defects can outnumber so few carriers. At 300 K so few carriers cross the gap that they aren't given."]}, "run_times": {"this_property": ["r²SCAN single point (16 atoms, 24 k-points): 14 s on 4 vCPUs (AMD EPYC).", "r²SCAN single point (16 atoms, 96 k-points): 18 s on 16 vCPUs (AMD EPYC).", "r²SCAN single point with band energies, 3 runs (16 atoms, 48 k-points): from 21 s (bands at 70 k-points) to 33 s (bands at 117 k-points) on 16 vCPUs (AMD EPYC), summing to 80 s.", "r²SCAN+SOC single point with band energies, 8 runs (16 atoms, 48 k-points): from 35 s (bands at 6 k-points) to 2.5 min (bands at 65 k-points) on 16 vCPUs (Intel Xeon), summing to 14 min.", "Gaussian-process model of a hybrid's correction to the bands, 4 runs: 2 to 4 s each on 4 vCPUs (AMD EPYC), summing to 11 s.", "HSE06+SOC single point with band energies, 7 runs (16 atoms, 12 k-points, bands at 6 k-points, light settings): 2.4 to 3.5 min each on 32 vCPUs (Intel Xeon), summing to 21 min.", "r²SCAN+SOC single point with band energies, 8 runs (16 atoms, 48 k-points): from 76 s to 2.8 min (both of those: bands at 61 k-points) on 16 vCPUs (Intel Xeon), summing to 16 min.", "BoltzTraP2, band interpolation and Boltzmann transport, 3 runs (16 atoms, 16 bands): from 10 s to 16 s (both of those: 804 irreducible k-points) on 4 vCPUs (AMD EPYC), summing to 37 s.", "BoltzTraP2, band interpolation and search for valleys (16 atoms, 16 bands, 325 irreducible k-points): 3 s on 4 vCPUs (AMD EPYC).", "Together these used 20 vCPU-hours."]}}